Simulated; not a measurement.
{"formula": "C6H6AgBF4N4", "space_group": "Pc", "property": "electric field gradients and quadrupole couplings", "method": {"name": "r²SCAN+rVV10", "program": "dft", "known_error": "In our tests on 74 crystals, 83 quadrupole couplings of various elements lay typically 10% from the measured ones, and within 25% four times in five, though small ones can be far off."}, "notes": ["The gradients are for atoms at rest. Vzz is the tensor's principal value of largest size. A coupling is the size of eQVzz/h, for the isotope's tabulated quadrupole moment Q (Stone, IAEA, INDC(NDS)-0833, 2021). A site's number counts its element's sites in the structure's order.", "Our tests had no ²H, and no ¹⁴N in a molecule. Where water or a CH₃, NH₃ or NH₄ group turns, a measured coupling is an average, and can be far smaller.", "The remaining notes are on the crystal's structure and ground state.", "r²SCAN+rVV10 puts Cu's and Ag's filled d levels too high, so such a compound's gap is typically 0.6 to 1.1 eV too narrow, and can close."], "caution": "Some of these results are doubtful; see the notes after them.", "structure": {"cell": {"a": 5.198, "b": 7.634, "c": 12.745, "beta": 115.1}, "sites": [["Ag", "2a", -0.0011, 0.1255, 0.0008], ["B", "2a", 0.0719, 0.4007, 0.5046], ["C", "2a", 0.3153, 0.0122, 0.3551], ["C", "2a", 0.4019, 0.228, 0.7786], ["C", "2a", 0.4366, 0.0473, 0.7817], ["C", "2a", 0.5592, 0.0549, 0.219], ["C", "2a", 0.5689, 0.2364, 0.2126], ["C", "2a", 0.6958, 0.0055, 0.6515], ["N", "2a", 0.2127, 0.1218, 0.8924], ["N", "2a", 0.2678, 0.2665, 0.8453], ["N", "2a", 0.7051, 0.2746, 0.1467], ["N", "2a", 0.7838, 0.129, 0.1086], ["H", "2a", 0.1964, 0.3832, 0.8606], ["H", "2a", 0.2993, 0.1435, 0.3833], ["H", "2a", 0.4584, 0.3278, 0.7325], ["H", "2a", 0.4936, 0.3379, 0.2511], ["H", "2a", 0.7333, 0.1379, 0.6314], ["H", "2a", 0.7487, 0.3931, 0.1221], ["F", "2a", 0.3646, 0.3943, 0.5348], ["F", "2a", 0.9395, 0.5027, 0.9005], ["F", "2a", 0.9574, 0.2332, 0.489], ["F", "2a", 1.0263, 0.4874, 0.5928]], "relaxed_in": "r²SCAN+rVV10", "starting_structure": "a measured one from the Crystallography Open Database"}, "values": {"sites": {"Ag": {"Vzz_1e21_V_per_m2": -24.1, "asymmetry": 0.12}, "B": {"Vzz_1e21_V_per_m2": -0.194, "asymmetry": 0.67, "Vzz_axis": "at 17° to its shortest bond (to F)", "isotope": "11B", "quadrupole_coupling_size_MHz": 0.19, "highest_NQR_line_MHz": 0.102}, "C1": {"Vzz_1e21_V_per_m2": -1.95, "asymmetry": 0.57}, "C2": {"Vzz_1e21_V_per_m2": -2.43, "asymmetry": 0.11}, "C3": {"Vzz_1e21_V_per_m2": 1.15, "asymmetry": 0.25}, "C4": {"Vzz_1e21_V_per_m2": 1.1, "asymmetry": 0.3}, "C5": {"Vzz_1e21_V_per_m2": -2.33, "asymmetry": 0.14}, "C6": {"Vzz_1e21_V_per_m2": -1.99, "asymmetry": 0.56}, "N1": {"Vzz_1e21_V_per_m2": 7.38, "asymmetry": 0.51, "isotope": "14N", "quadrupole_coupling_size_MHz": 3.65, "highest_NQR_line_MHz": 3.2}, "N2": {"Vzz_1e21_V_per_m2": -6.16, "asymmetry": 0.94, "isotope": "14N", "quadrupole_coupling_size_MHz": 3.04, "highest_NQR_line_MHz": 3.0}, "N3": {"Vzz_1e21_V_per_m2": -6.1, "asymmetry": 0.97, "isotope": "14N", "quadrupole_coupling_size_MHz": 3.01, "highest_NQR_line_MHz": 2.99}, "N4": {"Vzz_1e21_V_per_m2": 7.39, "asymmetry": 0.5, "isotope": "14N", "quadrupole_coupling_size_MHz": 3.65, "highest_NQR_line_MHz": 3.2}, "H1": {"Vzz_1e21_V_per_m2": 3.25, "asymmetry": 0.17, "isotope": "2H", "quadrupole_coupling_size_MHz": 0.224, "highest_NQR_line_MHz": 0.178}, "H2": {"Vzz_1e21_V_per_m2": 2.9, "asymmetry": 0.08, "isotope": "2H", "quadrupole_coupling_size_MHz": 0.2, "highest_NQR_line_MHz": 0.154}, "H3": {"Vzz_1e21_V_per_m2": 2.94, "asymmetry": 0.09, "isotope": "2H", "quadrupole_coupling_size_MHz": 0.203, "highest_NQR_line_MHz": 0.157}, "H4": {"Vzz_1e21_V_per_m2": 3.0, "asymmetry": 0.1, "isotope": "2H", "quadrupole_coupling_size_MHz": 0.207, "highest_NQR_line_MHz": 0.161}, "H5": {"Vzz_1e21_V_per_m2": 2.87, "asymmetry": 0.08, "isotope": "2H", "quadrupole_coupling_size_MHz": 0.198, "highest_NQR_line_MHz": 0.153}, "H6": {"Vzz_1e21_V_per_m2": 3.28, "asymmetry": 0.17, "isotope": "2H", "quadrupole_coupling_size_MHz": 0.227, "highest_NQR_line_MHz": 0.179}, "F1": {"Vzz_1e21_V_per_m2": 14.1, "asymmetry": 0.04}, "F2": {"Vzz_1e21_V_per_m2": 13.8, "asymmetry": 0.1}, "F3": {"Vzz_1e21_V_per_m2": 14.7, "asymmetry": 0.02}, "F4": {"Vzz_1e21_V_per_m2": 14.4, "asymmetry": 0.05}}}, "ground_state": {"method": "r²SCAN+rVV10", "program": "dft", "energy_above_hull_meV_per_atom": 223, "magnetic_order": "none"}, "notes_on_the_results": {"notes": ["By Löwdin's projections, B's p orbital along the axis of Vzz holds 0.51 electrons, and the two across it 0.51 each on average. These counts move charge from anions to cations, so they compare only between sites with like neighbours, and to about 0.03 electron. In our tests an imbalance of under 0.2 electron followed the gradient poorly.", "Where the asymmetry is near 1, Vzz's sign and axis say little.", "The remaining notes are on the crystal's structure and ground state.", "The crystal's relaxation moved far from the starting structure.", "Its volume ends 8% smaller than in the measured structure from which it began. The calculation leaves out thermal and zero-point expansion."]}, "run_times": {"this_property": ["r²SCAN+rVV10 single point with electric field gradients (44 atoms, 105 k-points): 27 s on 16 vCPUs (AMD EPYC).", "r²SCAN+rVV10 single point (44 atoms, 105 k-points): 48 s on 16 vCPUs (AMD EPYC).", "Together these used 20 vCPU-minutes."]}}